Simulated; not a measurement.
{"formula": "PbCo3(P2O7)2", "space_group": "P2_1/c", "property": "Bader charges", "method": {"name": "r²SCAN+U (U = 2.3 eV on Co), with Bader's analysis of the density", "program": "our DFT code", "known_error": "In our tests on over 100 crystals, our DFT code's and VASP's mean charges of an element differed by 0.01 e in the median, and by about 0.3 e at most, in perchlorates, where our DFT code's match a calculation with all the electrons."}, "notes": ["Sites are numbered by element in the order of the structure's list, and are given only where an element's atoms differ by 0.05 e or more.", "A Bader charge is not an oxidation state: in a salt it's usually smaller, and in an alloy it also counts how the atoms share the space.", "Our own script averages the atoms' charges, and gives any maximum of the density on a bond between two like atoms of a non-metal or metalloid to those atoms.", "The values leave out spin–orbit coupling.", "The remaining notes are on the crystal's structure and ground state.", "In our tests on oxides, the gap in r²SCAN with a U missed measured ones by 0.5 eV on average, and was about as often too wide as too narrow.", "r²SCAN+U can choose the wrong magnetic order, or give one to a crystal that really has none."], "structure": {"cell": {"a": 7.501, "b": 7.766, "c": 9.556, "beta": 112.15}, "sites": [["Pb", "2a", 0, 0, 0], ["Co", "2b", 0.5, 0, 0], ["Co", "4e", 0.3146, 0.1252, 0.4728], ["P", "4e", 0.1048, 0.0562, 0.7014], ["P", "4e", 0.3898, 0.7035, 0.1948], ["O", "4e", 0.0974, 0.5177, 0.8072], ["O", "4e", 0.1241, 0.1748, 0.5825], ["O", "4e", 0.1842, 0.6298, 0.1799], ["O", "4e", 0.2313, 0.1172, 0.8625], ["O", "4e", 0.3469, 0.6246, 0.6137], ["O", "4e", 0.4734, 0.5775, 0.1137], ["O", "4e", 0.4989, 0.2104, 0.1349]], "relaxed_in": "r²SCAN+U (U = 2.3 eV on Co)", "starting_structure": "a calculated one from the Materials Project"}, "values": {"mean_charges_e": {"Pb": 1.57, "Co": 1.49, "P": 3.87, "O": -1.54}, "charges_of_unlike_sites_e": {"O1": -1.53, "O2": -1.53, "O3": -1.62, "O4": -1.53, "O5": -1.52, "O6": -1.52, "O7": -1.52}, "mean_basin_volumes_Å3": {"Pb": 21.3, "Co": 9.4, "P": 2.8, "O": 14.1}}, "ground_state": {"method": "r²SCAN+U", "program": "our DFT code", "energy_above_hull_meV_per_atom": 0, "magnetic_order": "antiferromagnetic"}, "run_times": {"this_property": ["Our DFT code, r²SCAN+U single point with Bader charges (44 atoms, 80 k-points, spin-polarised): 2.9 min on 16 vCPUs (AMD EPYC)."]}}